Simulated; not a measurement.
{"step": "cyclo[C(CH3)CH2CH2CHCH]* → MeCpH* + H*", "abbreviations": {"MeCpH": "1-methylcyclopentadiene, C6H8"}, "face": "Al₃Sc(111)", "about": "Part of a network of reactions for the thermal atomic layer deposition of Al3Sc on itself. The slab was cut from the crystal at rev-vdW-DF2's lattice (a = 4.094 Å), and is 7.3 Å thick, with its lowest 50% of atoms held and Al and Sc outermost. In rev-vdW-DF2 it had the lowest surface energy of 9 endings of 5 low-index faces that aren't polar, each in its smallest cell, at chemical potentials midway between those of the film's equilibria with its two neighbouring solids. In rev-vdW-DF2's tests of this slab with Cl, CO and an adatom, a finer k-mesh than the energies' moved an energy of adsorption by up to 0.03 eV (2.3%), a wider cell (where the site was the same) by 0.04 eV (2.8%), and more held layers by 0.11 eV (7.6%), where the percentages are of those energies' mean size.", "method": "Plane-wave PAW DFT in our DFT code. rev-vdW-DF2 made the structures and vibrations, from starts that learned potentials proposed, and r²SCAN+rVV10, optB88-vdW and RPBE are single points on those structures. optB88-vdW is close kin to rev-vdW-DF2, so their agreement shows little, and RPBE has no dispersion, so it binds large fragments too weakly. A star marks what is adsorbed. Each fragment is alone in its cell on a clean face, where a film that grows is crowded and rough. Energies are electronic, with no zero-point energy unless they say so. The slab is Al48Sc16, with its lowest 32 atoms held, in a cell of 1.16 nm² by 25 Å, with a dipole correction. Its k-mesh is 2×2 shifted for structures and 3×3 shifted for energies, which are extrapolated from a Gaussian smearing of 0.2 eV. Each energy had a search for lower electronic states. rev-vdW-DF2's also tested for a magnet, and the other methods have spin only where it found one. Wavenumbers are with the slab held still, so by the reduced mass the stretch of a bond to one of its atoms is too low, by up to about half where that atom is much the lighter. Reactants and products are each at their lowest found, and apart, from runs that aren't among those timed here. Atoms count as bonded within 1.22 times the sum of their covalent radii plus 0.1 Å, and hollows of different stacking aren't told apart.", "search": "The learned potential PET-MAD began 18 scans and 40 guesses with the bonds half made, and refined the lowest, which it also tried at 24 other places. Another learned potential climbed from 32 copies of the lowest tops. DFT tried 3 of the lowest paths, and a lower one may exist. Moves between sites and conformers are taken to be faster than the step. One calculator jumped between all these structures, which is the likely cause of any warning on its trajectory's energy.", "known_errors": ["Against 15 barriers of small molecules on Ru, Rh, Ir and NiAl, derived from measurements (three are those of functionals that match molecular beams, one of them RPBE), the mean absolute error was 0.41 eV (46% of the mean size) in rev-vdW-DF2, 0.50 (55%) in r²SCAN+rVV10, 0.35 (39%) in optB88-vdW and 0.16 (18%) in RPBE. On average rev-vdW-DF2 put the 7 from the gas 0.56 eV (77%) too low, the 5 splittings on the surface 0.29 eV (31%) too low and the 3 recombinations 0.28 eV (22%) too high. In rev-vdW-DF2, 29 differences between them of over 0.2 eV (0.87 on average) were 58% off, and 86% had the right sign. So rev-vdW-DF2 missed our pass mark (0.2 eV and 25%, with differences under 50% off and 85% right in sign). RPBE met it. Trends between faces are barely tested. No measured case had a halogen, a precursor or a large ligand, or was on Mo or a silicide.", "A random 162 steps were searched again on PET-MAD alone, about three times as hard and from another seed. In rev-vdW-DF2 its top was over 0.1 eV lower (about 14% of a typical barrier) in 24, and that much higher in 11. Only 10 of the lower ones were converged saddles that lead to the products, and those were at most 0.5 eV lower.", "As a test of the program alone, VASP made r²SCAN+rVV10 single points on the same structures for 1099 steps of smaller fragments without spin. Its barriers differed from our DFT code's by a mean 0.004 eV (0.6% of their mean size), and by at most 0.03."], "outcome": "The top is a saddle that was converged on DFT's forces, with a negative curvature along its mode. DFT relaxations from its two sides gave the structures before and after it. Those could stop at 0.05 eV/Å, so either may be a shelf and no true minimum.", "top_above_the_reactants_eV": {"rev-vdW-DF2": 0.72, "r²SCAN+rVV10": 0.79, "optB88-vdW": 0.73, "RPBE": 0.79, "range": "0.07 eV, 9% of their mean size (0.07 eV without RPBE)"}, "reaction_energy_eV": {"rev-vdW-DF2": -0.12, "r²SCAN+rVV10": -0.15, "optB88-vdW": -0.1, "RPBE": 0.13, "range": "0.28 eV, 224% of their mean size (0.05 eV without RPBE)", "signs": "differ, but only by RPBE's"}, "rates": {"about": "By transition-state theory, at kT/h over the highest in free energy of the top and the two sides, with no tunnelling, diffusion or count of equivalent paths. Where two fragments meet, a constant is per site, and is to be multiplied by both coverages. The adsorbate's atoms vibrate harmonically on a rigid slab, with imaginary modes and those under 50 cm⁻¹ raised to that, which understates the entropy of what is loosely bound.", "°C": [200, 300, 400], "forward": {"rev-vdW-DF2_zero_point_change_to_the_top_eV": -0.16, "rev-vdW-DF2_prefactor_over_the_top_at_300_°C_per_s": "1.4e+13", "log10_rate_constant_per_s": {"rev-vdW-DF2": [7.2, 8.3, 9.1], "r²SCAN+rVV10": [6.4, 7.6, 8.5], "optB88-vdW": [7.0, 8.2, 9.0], "RPBE": [6.4, 7.6, 8.5], "range": [0.8, 0.7, 0.6], "range_without_RPBE": [0.8, 0.7, 0.6]}}, "backward": {"rev-vdW-DF2_zero_point_change_to_the_top_eV": 0.0, "rev-vdW-DF2_prefactor_over_the_top_at_300_°C_per_s": "4.5e+13", "log10_rate_constant_per_s": {"rev-vdW-DF2": [4.6, 6.3, 7.4], "r²SCAN+rVV10": [3.5, 5.3, 6.6], "optB88-vdW": [4.8, 6.4, 7.5], "RPBE": [6.5, 7.8, 8.7], "range": [3.0, 2.5, 2.1], "range_without_RPBE": [1.3, 1.1, 0.9]}}}, "in_rev-vdW-DF2": {"apart": {"cyclo[C(CH3)CH2CH2CHCH]*": "C to 1 Sc; C to 1 Al and 1 Sc", "MeCpH*": "C to 1 Sc (×2); C to 1 Al and 1 Sc (×2)", "H*": "H to 2 Al and 1 Sc"}, "along_the_path": {"before": {"eV_against_the_top_on_the_structures_mesh": -0.43, "parting_C10–H11_Å": 1.14, "bonded": "C to 1 Sc (×2); C to 1 Al and 1 Sc; H to 1 Sc"}, "top": {"eV_against_the_top_on_the_structures_mesh": 0.0, "parting_C10–H11_Å": 1.66, "bonded": "C to 1 Sc (×3); H to 1 Al and 1 Sc"}, "after": {"eV_against_the_top_on_the_structures_mesh": -0.37, "parting_C10–H11_Å": 2.59, "bonded": "H to 2 Al and 1 Sc"}}, "at_the_top": {"bonds_to_the_slab_Å": {"C6–Sc(s)": [2.76], "C8–Sc(s)": [2.5], "C10–Sc(s)": [2.71], "H11–Al(s)": [1.84], "H11–Sc(s)": [1.99]}, "own_bonds_Å": {"C1–C5": 1.49, "C5–C6": 1.38, "C6–C8": 1.45, "C8–C10": 1.41, "C5–C13": 1.51, "C10–C13": 1.51}, "bader_charge_e": -0.77, "bader_charges_e": {"C1": 0.02, "C5": -0.07, "C6": -0.12, "C8": -0.2, "C10": -0.08, "C13": 0.02}, "work_function_eV": {"clean": 4.43, "with_it": 3.71}, "d_band_centre_of_the_bonded_atoms_when_clean_eV": 1.95, "largest_move_of_a_slab_atom_Å": 0.37, "wavenumbers_cm-1": "700i 31 61 69 82 182 190 233 260 320 407 559 593 702 747 808 841 856 909 935 967 980 999 1021 1059 1121 1166 1223 1252 1272 1328 1354 1362 1398 1413 1424 1522 2844 2898 2939 2955 3007 3084 3087 3127", "structure_Å": "C1 0.00 0.00 3.38; H2 -0.98 -0.09 2.88; H3 -0.20 0.01 4.47; H4 0.59 -0.90 3.15; C5 0.71 1.24 2.98; C6 2.04 1.39 2.66; H7 2.77 0.58 2.63; C8 2.38 2.80 2.51; H9 3.38 3.21 2.53; C10 1.18 3.54 2.64; H11 0.42 3.77 1.18; H12 1.18 4.61 2.83; C13 0.12 2.62 3.20; H14 -0.90 2.77 2.81; H15 0.06 2.79 4.30; Sc(s) 1.54 2.47 0.17; Al(s) 0.12 5.04 -0.13"}}, "run_times": ["a search for a fragment's poses with the learned potential PET-MAD (79 atoms): 674 s on 16 vCPUs (AMD EPYC).", "a search for a step's saddles with the learned potential PET-MAD (79 atoms): 1,202 s on 16 vCPUs (AMD EPYC).", "rev-vdW-DF2 search for a saddle and its ends in our DFT code, with the learned potential PET-MAD choosing the steps (79 atoms): 624 s on 16 vCPUs (AMD EPYC).", "rev-vdW-DF2 relaxation of a slab in our DFT code (64 atoms): 17 s on 16 vCPUs (AMD EPYC).", "rev-vdW-DF2 single point on a slab in our DFT code, with a search for lower electronic states, 3 runs (64 to 79 atoms): 14 to 191 s each on 16 vCPUs (AMD EPYC).", "r²SCAN+rVV10 single point on a slab in our DFT code, with a search for lower electronic states, 2 runs (64 to 79 atoms): 59 to 105 s each on 16 vCPUs (AMD EPYC).", "optB88-vdW single point on a slab in our DFT code, with a search for lower electronic states, 2 runs (64 to 79 atoms): 23 to 52 s each on 16 vCPUs (AMD EPYC).", "RPBE single point on a slab in our DFT code, with a search for lower electronic states, 2 runs (64 to 79 atoms): 12 to 31 s each on 16 vCPUs (AMD EPYC).", "searches for saddles and their ends with a learned potential, and not DFT (79 atoms): 23 s on one shared H100.", "rev-vdW-DF2 force constants of an adsorbate by finite differences in our DFT code, 3 runs (79 atoms): 349 to 398 s each on 16 vCPUs (AMD EPYC)."]}